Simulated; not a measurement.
{"formula": "Co(NH3)2Cl2", "space_group": "C2/m", "property": "effective masses", "method": {"name": "r²SCAN+U+rVV10 without spin–orbit coupling or phonons, as the bare bands' conductivity masses, averaged over each edge's carriers at 300 K", "program": "The DFT code and BoltzTraP2 26.3.1"}, "notes": ["A carrier's mass is the harmonic mean over directions.", "The distance to the next band is the least at one k-point, among the states within 0.1 eV of the edge.", "The moments are held in their order, which a real crystal may have lost at 300 K. Another order, even of nearly the same energy, can halve or double a heavy mass.", "Values are capped at 50 mₑ. A heavier mass is only rough, and the interpolation's noise can make it far too light.", "These masses can depend strongly on the U, and with the same U two codes differed by a quarter in one of our tests. Real carriers in such a crystal may hop as small polarons, which are left out.", "The remaining notes are on the crystal's structure and ground state.", "In our tests on oxides, the gap in r²SCAN with a U missed measured ones by 0.5 eV on average, and was about as often too wide as too narrow.", "r²SCAN+U+rVV10 can choose the wrong magnetic order, or give one to a crystal that really has none.", "With a U, an order of the d orbitals can distort a crystal far more than it really does."], "caution": "Some of these results are doubtful; see the notes after them.", "values": {"electron_mass_mₑ": "over 50", "electron_masses_by_direction_mₑ": {"along b": 25, "along c": "over 50", "normal to the bc plane": "over 50"}, "electron_density_of_states_mass_mₑ": 22, "effective_density_of_conduction_states_at_300_K_per_cm3": 2.6e+21, "distance_to_the_next_conduction_band_of_its_spin_eV": 0.0, "hole_mass_mₑ": 5.6, "hole_masses_by_direction_mₑ": {"along b": 3.4, "along c": 4.6, "normal to the bc plane": 33}, "hole_density_of_states_mass_mₑ": 10, "effective_density_of_valence_states_at_300_K_per_cm3": 8.5e+20, "distance_to_the_next_valence_band_of_its_spin_eV": 0.0}, "structure": {"cell": {"a": 11.181, "b": 7.393, "c": 7.931, "beta": 134.55}, "sites": [["Co", "4i", 0.2461, 0, 0.495], ["N", "4i", 0.2326, 0, 0.22], ["N", "4i", 0.2352, 0, 0.747], ["H", "4i", 0.3471, 0, 0.276], ["H", "4i", 0.3502, 0, 0.9168], ["H", "8j", 0.1691, 0.1094, 0.1118], ["H", "8j", 0.1721, 0.1094, 0.7304], ["Cl", "8j", 0.0342, 0.259, 0.2827]], "relaxed_in": "r²SCAN+U+rVV10 (U = 2.3 eV on Co)", "starting_structure": "a measured one, of the deuterated compound, from the Crystallography Open Database"}, "ground_state": {"method": "r²SCAN+U+rVV10", "program": "dft", "energy_above_hull_meV_per_atom": 0, "magnetic_order": "antiferromagnetic"}, "notes_on_the_results": {"notes": ["Electrons: 25.1 mₑ along b, 180 along c and 810 normal to the bc plane, with a harmonic mean of 64. Their density-of-states mass, with all bands and valleys, is 22.2 mₑ. At the edge's own wavevector, the next band of its spin lies 0.01 eV higher. Among the states within 0.1 eV of the edge, that vertical distance falls to zero.", "The magnetic cell is twice as large as the crystal's primitive cell. That folds the bands, so the next band can be the same one, brought from another wavevector.", "The remaining notes are on the crystal's structure and ground state.", "The crystal's structure is within 0.1 Å of space group Imma.", "The crystal's relaxation began in space group Imma with 22 atoms in the primitive cell, and didn't keep that symmetry.", "The lowest calculated mixture of competing phases rests on the fitted energy of Co, with which that metal's compounds are usually off by 0.1 eV for each of its atoms, and seldom by over 0.3. Alloys and other metal-rich compounds of Co are left out in r²SCAN+U+rVV10, and one of them might lower the mixture."], "on_the_method": {"known_error": "We have no test on magnets or on bands as narrow as its electrons' and holes', whose masses depend strongly on the functional and the U, and whose real carriers often hop as small polarons."}}, "run_times": {"this_property": ["r²SCAN+U+rVV10 single point with band energies, 6 runs (44 atoms, 90 k-points, spin-polarised): from 21 s (bands at 5 k-points) to 1.7 min (bands at 320 k-points) on 16 vCPUs (AMD EPYC), summing to 5.7 min.", "BoltzTraP2, band interpolation and Boltzmann transport (44 atoms, 12 bands, 254 irreducible k-points): 5 s on 4 vCPUs (AMD EPYC).", "Together these used 92 vCPU-minutes."]}}